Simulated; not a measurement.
{"formula": "In2SnBi2", "space_group": "C2/m", "property": "surface energy and work function", "of": {"face": "(3 1 -1)", "termination": "In2SnBi2, with In2SnBi2 at 2.82 Å beneath it as cut"}, "method": {"name": "r²SCAN+rVV10 on a slab", "program": "dft", "known_error": "In our r²SCAN tests, work functions were 0.2 eV too low on average and up to 0.7 (37 faces of 16 crystals), and five elements' mean surface energies within 21% of measurement; compounds' are untested."}, "notes": ["The surface stress is rough: in our test on one face of a metal, it went from 0.8 to 1.9 N/m with the mesh and the thickness.", "The slab is bare and stoichiometric. A learned potential (PET-OMat) chose its cut and starting positions, from which r²SCAN+rVV10 relaxed it, with its middle held. A reconstruction may have been missed, and no other thickness was tried.", "The values leave out spin–orbit coupling."], "values": {"surface_energy_J_per_m2": 0.41, "work_function_eV": 4.02, "tensile_surface_stress_averaged_over_directions_N_per_m": 0.5, "outer_atoms_move_out_from_slab_middle_A": {"Bi": {"least": -0.21, "greatest": 0.01}, "In": -0.04, "Sn": -0.18}}, "structure": {"cell": {"a": 9.781, "b": 5.609, "c": 11.042, "beta": 105.94}, "sites": [["In", "4i", 0.0465, 0, 0.1424], ["In", "4i", 0.1423, 0, 0.4241], ["Sn", "4i", 0.2359, 0, 0.7077], ["Bi", "4i", 0.3385, 0, 0.0148], ["Bi", "4i", 0.4455, 0, 0.3348]], "relaxed_in": "r²SCAN+rVV10", "starting_structure": "a calculated one from the Alexandria database", "slab": {"atoms": 40, "thickness_A": 11.3, "surface_cell": {"a": 9.73, "b": 11.14, "gamma": 107.6}}}, "ground_state": {"method": "r²SCAN+rVV10", "program": "dft", "energy_above_hull_meV_per_atom": 124, "magnetic_order": "none"}, "notes_on_the_results": {"notes": ["The cut breaks 11.6 In–Bi (3.37 to 3.69 Å), 3.9 Sn–Bi (3.28 Å) and 1.9 Bi–Bi (3.26 to 3.27 Å) bonds per nm², besides 7.7 In–Sn (3.51 to 3.63 Å) and 1.9 In–In (3.62 to 3.63 Å) contacts, for the two new faces together."]}, "run_times": {"this_property": ["The learned potential PET-OMat, first guess at the structure, which DFT may not use (10 atoms): 10 s on 4 vCPUs (AMD EPYC).", "The learned potential PET-OMat, screening and relaxations of candidate slabs, 4 runs (at most 112 atoms): from 74 s (1 face) to 12 min (18 faces) on 16 vCPUs (AMD EPYC), summing to 16 min.", "r²SCAN+rVV10 relaxation in a fixed cell, 4 runs (40 atoms, cell with vacuum): from 85 s (14 k-points, 6 steps) to 2.5 min (16 k-points, 10 steps) on 16 vCPUs (AMD EPYC), summing to 7.6 min.", "r²SCAN+rVV10 single point, 5 runs: from 20 s (10 atoms, 720 k-points) to 99 s (40 atoms, 30 k-points, cell with vacuum) on 16 vCPUs (AMD EPYC), summing to 5.8 min.", "r²SCAN+rVV10 single point, 2 runs (10 atoms): 1.8 min (690 k-points) and 2.6 min (750 k-points) on 4 vCPUs (Intel Xeon 6975P-C).", "Together these used 8.2 vCPU-hours.", "These runs were for 4 cuts of its faces together."]}}